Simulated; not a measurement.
{"formula": "Co5B16", "space_group": "Pmma", "property": "surface energy and work function", "of": {"face": "(0 0 1)", "termination": "B, with 2 Co at 0.21 Å, half a plane of B at 0.56 Å and 2 B at 1.51 Å beneath it as cut"}, "method": {"name": "r²SCAN on a slab", "program": "dft", "known_error": "In our r²SCAN tests, work functions were 0.2 eV too low on average and up to 0.7 (37 faces of 16 crystals), and five elements' mean surface energies within 21% of measurement; compounds' are untested."}, "notes": ["The slab has no spin, so any moment that Co would take up at the face is left out.", "The surface stress is rough: in our test on one face of a metal, it went from 0.8 to 1.9 N/m with the mesh and the thickness.", "The cut isn't flat, but goes round some atoms.", "The cut breaks 36.2 Co–B (2.16 to 2.47 Å), 21.7 B–B (1.72 to 1.87 Å) and 14.5 Co–Co (2.59 Å) bonds per nm², for the two new faces together.", "The slab is bare and stoichiometric. A learned potential (PET-OMat) chose its cut and starting positions, from which r²SCAN relaxed it. A reconstruction may have been missed, and no other thickness was tried.", "The remaining notes are on the crystal's structure and ground state.", "r²SCAN puts the magnetic metals Cr, Fe and Co too low in energy beside many of their compounds, so one that has been made can seem unstable, most of all where that element is among its competing phases."], "values": {"surface_energy_J_per_m2": 2.62, "work_function_eV": 5.36, "tensile_surface_stress_averaged_over_directions_N_per_m": 1.5, "outer_atoms_move_out_from_slab_middle_A": {"B": -0.23}}, "structure": {"cell": {"a": 18.946, "b": 2.92, "c": 5.426}, "sites": [["Co", "2a", 0, 0, 0], ["Co", "4i", 0.1539, 0, 0.4285], ["Co", "4j", 0.1834, 0.5, 0.0488], ["B", "2e", 0.25, 0, 0.2142], ["B", "2f", 0.25, 0.5, 0.3905], ["B", "4i", 0.0686, 0, 0.6945], ["B", "4i", 0.105, 0, 0.0168], ["B", "4i", 0.1619, 0, 0.7889], ["B", "4j", 0.009, 0.5, 0.7073], ["B", "4j", 0.0713, 0.5, 0.4933], ["B", "4j", 0.077, 0.5, 0.1778], ["B", "4j", 0.2026, 0.5, 0.668]], "relaxed_in": "r²SCAN", "starting_structure": "a calculated one from the Materials Project", "slab": {"atoms": 84, "thickness_A": 10.9, "surface_cell": {"a": 2.92, "b": 18.95, "gamma": 90.0}}}, "ground_state": {"method": "r²SCAN", "program": "dft", "energy_above_hull_meV_per_atom": 30, "magnetic_order": "none"}, "notes_on_the_results": {"notes": ["Another cut of this face gives 2.6 J/m²."]}, "run_times": {"this_property": ["The learned potential PET-OMat, first guess at the structure, which DFT may not use (42 atoms): 8 s on 4 vCPUs (Intel Xeon).", "The learned potential PET-OMat, screening and relaxations of candidate slabs, 4 runs: from 91 s (at most 112 atoms, 1 face) to 9.0 min (at most 200 atoms, 8 faces) on 16 vCPUs (Intel Xeon), summing to 16 min.", "r²SCAN relaxation in a fixed cell, 5 runs (cell with vacuum): from 61 s (42 atoms, 91 k-points, 7 steps) to 2.2 min (84 atoms, 52 k-points, 7 steps) on 16 vCPUs (AMD EPYC), summing to 7.9 min.", "r²SCAN single point, 9 runs: from 31 s (42 atoms, 684 k-points) to 1.9 min (84 atoms, 57 k-points, cell with vacuum) on 16 vCPUs, summing to 9.5 min.", "Together these used 9.0 vCPU-hours.", "These runs were for 5 cuts of its faces together."]}}